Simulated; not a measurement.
{"formula": "K7CaGd2B15O30", "space_group": "R32", "property": "magnetocrystalline anisotropy and orbital moments", "method": {"name": "r²SCAN with spin–orbit coupling, in the projected form, by second variation, and then self-consistently, without the spins' canting", "program": "dft", "known_error": "On insulators of Gd and Eu in our tests, the results that passed our checks missed the measured anisotropy by up to 0.4 meV for each such atom. r²SCAN has no unique form for spins that can tilt. On 60 random magnets with small cells, in the DFT code but with older PAW data and coarser k-meshes, the spin–orbit part in its multicollinear form, which we trust less, differed from the projected form's by a median of 21%, and had the other sign for 6."}, "notes": ["These values belong to the calculated collinear order, which may well not be the real one, and another order would have others.", "A half-filled f shell has next to no orbital moment, so its own anisotropy is small. In our tests on gadolinium and on compounds of it and of europium, the results that passed our checks missed the measured anisotropy by up to 0.4 meV for each such atom in insulators, in r²SCAN, and by up to 1.8 in metals, in PBEsol.", "The anisotropy is for 0 K, and includes the dipolar energy. We haven't tested the orbital moments against measurements.", "The remaining notes are on the crystal's structure and ground state.", "The gap in r²SCAN is typically 20 to 30% too narrow, by our tests.", "r²SCAN can choose the wrong magnetic order, or give one to a crystal that really has none."], "caution": "Some of these results are doubtful; see the notes after them.", "structure": {"cell": {"a": 13.43, "c": 14.934}, "sites": [["K", "3a", 0, 0, 0], ["K", "9d", 0.4967, 0, 0], ["K", "9e", 0.4687, 0, 0.5], ["Ca", "3b", 0, 0, 0.5], ["Gd", "6c", 0, 0, 0.2768], ["B", "9d", 0.7529, 0, 0], ["B", "18f", 0.0801, 0.5626, 0.2741], ["B", "18f", 0.0972, 0.8679, 0.1385], ["O", "18f", 0.0061, 0.8206, 0.0796], ["O", "18f", 0.0122, 0.4971, 0.2018], ["O", "18f", 0.0286, 0.5928, 0.3407], ["O", "18f", 0.0569, 0.1659, 0.2022], ["O", "18f", 0.0685, 0.1426, 0.6119]], "relaxed_in": "r²SCAN", "starting_structure": "a measured one from the Crystallography Open Database"}, "values": {"anisotropy_constant_MJ_per_m3": -0.012, "anisotropy_energy_meV_per_magnetic_atom": -0.03, "easy_plane_at_right_angles_to": "c", "direction_is_clear_of_the_known_error": false, "spin_magnetisation_T": 0.21, "orbital_moments_μB": {"spins along c": {"Gd": 0.016}, "spins along a": {"Gd": 0.016}}}, "ground_state": {"method": "r²SCAN", "program": "dft", "energy_above_hull_meV_per_atom": 6, "magnetic_order": "ferromagnetic", "kind_of_order_is_decided_in_this_method": false}, "notes_on_the_results": {"notes": ["Spin–orbit coupling is added to the collinear state by second variation, and then self-consistently. In r²SCAN the spin moments within atomic spheres are Gd 6.84 μB. Without spin–orbit coupling, and on a rough k-mesh, the gap is about 4.9 eV. With the coupling, the narrowest in the self-consistent runs is 4.85 eV.", "The spins come out lying in the plane at right angles to c. Along c they cost 0.0299 meV per magnetic atom more, so K = −0.0123 MJ/m³, to within about 0.0001 from the k-points and their smearing. K is less than semilocal functionals can miss by for half-filled f shells, so which direction is easier isn't settled.", "In meV per magnetic atom, the energy along a less that along c is made of −0.0364 from spin–orbit coupling in second variation, +0.0016 from making it self-consistent and +0.0050 from the dipolar fields between the atoms (without a sample's shape). Half the change in each element's spin–orbit energy is K −0.0001, Ca +0.0004, Gd −0.0304, B −0.0001, O −0.0020. That splits what two elements cause together equally between them, and would add up to the first part if second order were exact.", "Orbital moments are means over a site's atoms, projected on orthogonalised (Löwdin) atomic orbitals, in second variation, and positive where parallel to the atom's spin.", "The anisotropy field 2|K|/M would be 0.148 T, but no field, magnetic hardness or energy product is given as a value, since K's sign isn't settled.", "The dipolar part is summed over the spin density of the run without spin–orbit coupling. It leaves out each atom's field on itself, taking an atom to be all the points that lie nearest to it. With touching spheres as the atoms, it would be +0.0047 meV per magnetic atom, in place of +0.0050.", "In its projected form, r²SCAN sees the spin density only along the direction that is being tested, so a tilt of the spins away from that direction has no exchange field. Symmetry lets the spins cant when they lie along some of these directions. The projected form leaves out the energy of that canting, which can exceed the whole anisotropy, and reverse its sign. Second variation in the multicollinear form, which includes canting but can also give an ion a false anisotropy, above all one of spin ½, would make the whole energy along a less that along c −0.0239 meV per magnetic atom, in place of −0.0299.", "The finest k-mesh has 216 points, with a smearing of 0.05 eV. The directions are compared by their free energies at that smearing. The PAW data and the cutoff, of 594 eV, are the defaults of the DFT code.", "The remaining notes are on the crystal's structure and ground state.", "The magnetic order is undecided, since the lowest states are too close to rank with confidence."]}, "run_times": {"this_property": ["r²SCAN single point (55 atoms, 3×3×3 k-mesh, spin-polarised): 44 s on 60 vCPUs (Intel Xeon).", "NumPy and SciPy, dipolar sum over the spin density: 2.1 min on 60 vCPUs (Intel Xeon).", "r²SCAN single point with force-theorem magnetic anisotropy, continued from the converged state (55 atoms, 3×3×3 k-mesh, 6×6×6 k-mesh for the non-self-consistent bands, spin-polarised): 2.0 min on 60 vCPUs (Intel Xeon).", "r²SCAN+SOC single point, 2 runs (55 atoms, 6×6×6 k-mesh, non-collinear): 3.8 to 6.4 min each on 60 vCPUs (Intel Xeon).", "r²SCAN single point with force-theorem magnetic anisotropy (55 atoms, 3×3×3 k-mesh, 6×6×6 k-mesh for the non-self-consistent bands, spin-polarised): 1.7 min on 60 vCPUs (Intel Xeon).", "Together these used 17 vCPU-hours."]}}